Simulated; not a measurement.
{"reaction": "NbCl4(OMe) → NbCl4 + OMe", "what": "Loss of OMe from tetrachloro(methoxo)niobium as a radical, in the gas", "ligands": {"OMe": "methoxo"}, "about": "Each species is calculated as one uncharged molecule in vacuum, in its lowest form found, whatever its form in a real solid, liquid or vapour. Molecules are chosen to fill series, and some have never been made.", "series": ["Loss of X from NbCl4X as a radical, in the gas", "Loss of OMe from Nb(OMe)Z4 as a radical, in the gas"], "method": {"program": "The DFT code, in Gaussian basis sets, with all electrons and scalar relativity (X2C).", "structures": "Shapes, conformers and spins were searched with the learned potential OrbMol-v2. The lowest few of each spin were then relaxed in PBE0-D3(BJ), which also gave the harmonic vibrations. That used x2c-TZVPPall on C and H, and the energies' basis on other atoms.", "energies": "Single points on those structures, each with a search for lower electronic states, in x2c-TZVPPall (quadruple zeta from K on) with added diffuse functions, and with no counterpoise correction. Open shells are unrestricted, and so is a singlet where that lowers it. Each species has the spin that is lowest in ωB97M-V, which is the main method. ωB97M(2) is a double hybrid. Its second-order term can fail badly for a partly filled d shell, above all in the first row.", "CCSD(T)": "On restricted Hartree–Fock orbitals, in x2c-TZVPPall, plus MP2's change on going to x2c-QZVPPall with added diffuse functions. Hf to Hg instead have cc-pwCVTZ-PP and cc-pwCVQZ-PP, with core potentials. The valence is correlated, with any shells just under it, and the rest is frozen. It isn't extrapolated to a complete basis.", "thermal_terms": "An ideal gas at 1 bar, of rigid rotors with PBE0-D3(BJ)'s unscaled harmonic vibrations. The entropy of modes under about 100 cm⁻¹ is damped by Grimme's formula. Only one conformer counts, so entropies and free energies of floppy molecules are rough. All the methods share these terms, and the spin–orbit shift.", "charges_and_bond_orders": "Intrinsic charges and spin populations come from the DFT code's own form of intrinsic atomic orbitals, and bond orders are Wiberg–Mayer indices in similar orbitals.", "spin_orbit_coupling": "Its shift is that of self-consistent two-component PBE0, in a triple-zeta basis with spin–orbit core potentials on heavy atoms. A light degenerate radical has its first-order lowering instead, and a free F, Cl or Br atom has its hydride's shift plus that lowering (an atom's from the DFT code's built-in PBE atom)."}, "check_against_measurements": "This reaction counts as unchecked, as the check had too few cases like it. On 30 measured transition metals' bond enthalpies (nearly all to F, Cl or methyl, and none of them to Zr or Hf), ωB97M-V is off by a mean of 18 kJ/mol (4.8%), and passes the marks that were set beforehand.", "check_of_the_search": "Of 139 random reactions that were searched again, with 2.5 times the effort and other random starts, 0 of 263 species and 2 of 32 saddles came out over 4 kJ/mol lower. The largest fall in a barrier was 41 kJ/mol (13%). The reaction enthalpies moved by a mean of 0.1 kJ/mol (0.04%). That leaves out 1 whose repeat hadn't ended.", "doubts": ["Some of these results are doubtful; see the notes after them."], "products_less_reactants": {"enthalpy_at_298_K_kJ_per_mol": {"ωB97M-V": 302.7, "PBE0-D3(BJ)": 303.6, "r²SCAN-D4": 320.4, "ωB97M(2)": 329.0, "CCSD(T)": 328.5}, "agreement": "The 5 values agree on its sign. They span 26 kJ/mol, or 9% of ωB97M-V's.", "its_parts_kJ_per_mol": {"ωB97M-V electronic energy": 317.5, "spin–orbit shift": -1.0, "PBE0-D3(BJ) zero-point energy": -16.4, "heating to 298 K": 2.6}, "PBE0-D3(BJ)_entropy_at_298_K_J_per_mol_K": 172, "ωB97M-V_Gibbs_energy_at_1_bar_kJ_per_mol": {"298 K": 252, "500 K": 216, "700 K": 181}, "D3(BJ)_dispersion's_part_of_PBE0's_value_kJ_per_mol": 11.8}, "the_broken_bond_in_PBE0-D3(BJ)": {"ligand": "OMe", "distances_Å": {"Nb–O": 1.835}, "bond_order": 1.15, "relaxed_force_constant_N_per_m": 441, "ligand's_intrinsic_charge_e": -0.15, "ligand's_Bader_charge_e": -0.42, "electronic_energy_to_part_the_unrelaxed_fragments_kJ_per_mol": 398, "their_relaxation_afterwards_kJ_per_mol": {"the rest": -75, "the ligand": -5}}, "ceilings_on_the_rate": {"method": "A rough ceiling, as no path was searched: the equilibrium constant, times the rate at which the two products would rejoin if every collision of hard spheres 5 Å across did so, and at most kT/h. A barrier to rejoining, a change of spin or the need to line up makes the real rate lower, perhaps by powers of ten. It's the forward rate alone, in the high-pressure limit, so a small molecule at a reactor's pressure can be far slower, and a surface far faster. The rates aren't checked against measurements, and an error of 10 kJ/mol changes one 8-fold at 300 °C. The methods share their entropies, whose error can be tenfold too, and isn't in the spread.", "200 °C": {"log10_of_the_rate_per_s": {"ωB97M-V": -14.5, "PBE0-D3(BJ)": -14.6, "r²SCAN-D4": -16.5, "ωB97M(2)": -17.4, "CCSD(T)": -17.4}, "spread_across_methods_in_powers_of_ten": 2.9, "in_ωB97M-V": {"set_by": "the products' parting", "ΔH_kJ_per_mol": 302, "log10_of_the_prefactor_of_exp(−ΔH/RT)_per_s": 18.8}}, "300 °C": {"log10_of_the_rate_per_s": {"ωB97M-V": -8.7, "PBE0-D3(BJ)": -8.8, "r²SCAN-D4": -10.3, "ωB97M(2)": -11.1, "CCSD(T)": -11.1}, "spread_across_methods_in_powers_of_ten": 2.4, "in_ωB97M-V": {"set_by": "the products' parting", "ΔH_kJ_per_mol": 301, "log10_of_the_prefactor_of_exp(−ΔH/RT)_per_s": 18.7}}, "400 °C": {"log10_of_the_rate_per_s": {"ωB97M-V": -4.7, "PBE0-D3(BJ)": -4.7, "r²SCAN-D4": -6.0, "ωB97M(2)": -6.7, "CCSD(T)": -6.7}, "spread_across_methods_in_powers_of_ten": 2.0, "in_ωB97M-V": {"set_by": "the products' parting", "ΔH_kJ_per_mol": 300, "log10_of_the_prefactor_of_exp(−ΔH/RT)_per_s": 18.6}}}, "species": [{"species": "NbCl4(OMe)", "name": "tetrachloro(methoxo)niobium", "formula": "CH3Cl4NbO", "spin": "singlet", "starts_relaxed": {"by the learned potential": 24, "by DFT, until clearly higher": 3}, "in_PBE0-D3(BJ)": {"bonds_to_the_centre": [{"ligand": "Cl", "count": 2, "distances_Å": {"Nb–Cl": 2.275}, "bond_order": 1.01, "relaxed_force_constant_N_per_m": 212, "ligand's_intrinsic_charge_e": -0.28}, {"ligand": "Cl", "count": 1, "distances_Å": {"Nb–Cl": 2.33}, "bond_order": 0.89, "relaxed_force_constant_N_per_m": 210, "ligand's_intrinsic_charge_e": -0.36}, {"ligand": "Cl", "count": 1, "distances_Å": {"Nb–Cl": 2.31}, "bond_order": 0.94, "relaxed_force_constant_N_per_m": 199, "ligand's_intrinsic_charge_e": -0.32}, {"ligand": "OMe", "count": 1, "distances_Å": {"Nb–O": 1.835}, "bond_order": 1.15, "relaxed_force_constant_N_per_m": 441, "ligand's_intrinsic_charge_e": -0.15}], "angles_degrees": {"Cl–Nb–Cl": [86, 91, 92, 117, 122], "Cl–Nb–O": [85, 93, 171]}, "centre's_charge_e": {"intrinsic": 1.38, "Bader": 2.52}, "dipole_moment_D": 4.08, "highest_filled_level_eV": -8.63, "orbital_gap_eV": 5.39, "zero_point_energy_kJ_per_mol": 124.9, "entropy_at_298_K_J_per_mol_K": 440, "strongest_harmonic_infrared_bands_[cm⁻¹,km/mol]": [[393, 53], [421, 133], [436, 131], [567, 123], [1188, 378]], "atoms_Å": "Nb 0.000 0.000 0.000; Cl -1.086 1.649 -1.129; Cl -1.289 -1.385 1.262; Cl 0.375 1.410 1.817; Cl 2.295 -0.238 -0.104; C 0.508 -1.947 -2.442; O -0.015 -1.133 -1.443; H 1.600 -1.946 -2.365; H 0.207 -1.562 -3.418; H 0.130 -2.964 -2.317"}}, {"species": "NbCl4", "name": "niobium tetrachloride", "formula": "Cl4Nb", "spin": "doublet", "⟨S²⟩_in_ωB97M-V": 0.753, "starts_relaxed": {"by the learned potential": 16, "by DFT, until clearly higher": 5}, "in_PBE0-D3(BJ)": {"bonds_to_the_centre": [{"ligand": "Cl", "count": 4, "distances_Å": {"Nb–Cl": 2.266}, "bond_order": 1.05, "relaxed_force_constant_N_per_m": 267, "ligand's_intrinsic_charge_e": -0.29}], "angles_degrees": {"Cl–Nb–Cl": [106, 118]}, "centre's_charge_e": {"intrinsic": 1.18, "Bader": 2.12}, "centre's_intrinsic_spin_population": 0.91, "dipole_moment_D": 0.0, "highest_filled_level_eV": -6.36, "orbital_gap_eV": 2.58, "zero_point_energy_kJ_per_mol": 13.0, "entropy_at_298_K_J_per_mol_K": 378, "strongest_harmonic_infrared_bands_[cm⁻¹,km/mol]": [[109, 4], [415, 103], [442, 233]], "atoms_Å": "Nb 0.000 0.000 0.000; Cl 0.593 -2.025 -0.827; Cl -2.192 0.345 0.462; Cl 0.523 1.496 -1.620; Cl 1.076 0.185 1.986"}}, {"species": "OMe", "name": "methoxyl radical", "formula": "CH3O", "smiles": "C[O]", "spin": "doublet", "⟨S²⟩_in_ωB97M-V": 0.754}], "notes_on_the_results": {"doubts": ["ωB97M-V's reaction energy is 26 kJ/mol below CCSD(T)'s 343 (both electronic), so the main value is unsure."]}, "run_times": ["search over shapes, conformers and spins, with the learned potential OrbMol-v2, 3 runs (5 to 10 atoms): 16 to 66 s each on 4 vCPUs (AMD EPYC).", "PBE0-D3(BJ) relaxations and vibrations, in the DFT code (10 atoms): 428 s on 8 vCPUs (AMD EPYC).", "single points in four functionals, with PBE0's charges and bond orders, in the DFT code (10 atoms): 119 s on 8 vCPUs (AMD EPYC).", "PBE0-D3(BJ) relaxations and vibrations, in the DFT code, 2 runs (5 atoms): 26 to 1,064 s each on 4 vCPUs (AMD EPYC).", "single points in four functionals, with PBE0's charges and bond orders, in the DFT code, 2 runs (5 atoms): 17 to 100 s each on 4 vCPUs (AMD EPYC).", "PBE0 single points without and with spin–orbit coupling, in the DFT code, 3 runs (5 to 10 atoms): 7 to 57 s each on 4 vCPUs (AMD EPYC).", "CCSD(T) in a triple-zeta basis, and MP2 in a quadruple-zeta one, in the DFT code (10 atoms): 162 s on 16 vCPUs (AMD EPYC).", "CCSD(T) in a triple-zeta basis, and MP2 in a quadruple-zeta one, in the DFT code (5 atoms): 465 s on 8 vCPUs (AMD EPYC).", "CCSD(T) in a triple-zeta basis, and MP2 in a quadruple-zeta one, in the DFT code (5 atoms): 16 s on 4 vCPUs (AMD EPYC).", "PBE0-D3(BJ) single points of the two unrelaxed fragments, in the DFT code (5 atoms): 40 s on 4 vCPUs (AMD EPYC)."]}